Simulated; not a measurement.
{"formula": "C4H10NO5P", "space_group": "P-1", "property": "orbital make-up of the electronic states", "method": {"name": "r²SCAN+rVV10, with Löwdin's projections of the states", "program": "our DFT code", "known_error": "In our tests on 61 crystals, our DFT code and VASP agreed within 0.05 eV on a centre and 1 point on a share nine times in ten, but another choice of orbitals often changes a share by 10 to 60% of itself, and typically moves a centre by 0.1 eV, or by 0.3 for an early metal's d and 0.7 for a metal's p."}, "notes": ["Our DFT code projects the states on free atoms' orbitals, made orthogonal by Löwdin's method, and our own script averages over energy, so counts and shares are approximate.", "A shell's centre is the mean energy of the middle 80% of its filled states, over all its element's atoms, and its marks are the means around their 10% and 90% points. Its count includes its share of the bonds, so a formally empty shell has one too.", "Energies are from the valence-band top, and states are counted down to −12 eV. A shell may have gaps between its marks, so its centre is a mean and needn't be a level. Weight in a distant band can pull a mark far out, and the centre too.", "The shares of the highest filled and the lowest empty state are means over any states that are degenerate with them. Those within 0.3 eV can differ, since a flatter band nearby can outweigh that state.", "The rest of the states lies in shells that aren't named, such as most elements' outer s, or in no orbital, as between the atoms.", "The remaining notes are on the crystal's structure and ground state.", "In a crystal of molecules, the gap in r²SCAN+rVV10 was typically 35 to 45% narrower than by G₀W₀ in our tests."], "caution": "Some of these results are doubtful; see the notes after them.", "values": {"filled_shells": {"C 2p": {"electrons_per_atom": 2.7, "centre_eV": -4.35, "lower_mark_eV": -7.1, "upper_mark_eV": -1.6}, "H 1s": {"electrons_per_atom": 0.7, "centre_eV": -4.88, "lower_mark_eV": -10.9, "upper_mark_eV": -1.2}, "P 3p": {"electrons_per_atom": 1.2, "centre_eV": -5.74, "lower_mark_eV": -10.3, "upper_mark_eV": -1.7}, "O 2p": {"electrons_per_atom": 4.7, "centre_eV": -2.86, "lower_mark_eV": -7.3, "upper_mark_eV": -0.3}, "N 2p": {"electrons_per_atom": 4.1, "centre_eV": -4.4, "lower_mark_eV": -8.9, "upper_mark_eV": -0.2}}, "shares_within_0.3_eV_of_the_valence_band_top_percent": {"O 2p": 71, "N 2p": 22, "C 2p": 3, "H 1s": 3, "the rest": 2}, "shares_within_0.3_eV_of_the_conduction_band_bottom_percent": {"C 2p": 47, "O 2p": 30, "P 3p": 6, "N 2p": 5, "H 1s": 3, "the rest": 9}, "shares_of_the_highest_filled_state_percent": {"O 2p": 86, "N 2p": 6, "C 2p": 4, "H 1s": 2, "the rest": 2}, "shares_of_the_lowest_empty_state_percent": {"C 2p": 47, "O 2p": 31, "P 3p": 6, "N 2p": 4, "H 1s": 3, "the rest": 9}}, "structure": {"cell": {"a": 6.305, "b": 6.514, "c": 8.952, "alpha": 93.45, "beta": 95.77, "gamma": 96.46}, "sites": [["C", "2i", 0.0238, 0.2795, 0.3285], ["C", "2i", 0.0513, 0.7387, 0.1663], ["C", "2i", 0.2639, 0.9119, 0.5773], ["C", "2i", 0.4116, 0.2206, 0.069], ["H", "2i", 0.0595, 0.3371, 0.7626], ["H", "2i", 0.0308, 0.6632, 0.0533], ["H", "2i", 0.0267, 0.9008, 0.161], ["H", "2i", 0.2592, 0.0427, 0.6579], ["H", "2i", 0.2811, 0.3994, 0.4807], ["H", "2i", 0.2981, 0.9661, 0.469], ["H", "2i", 0.3347, 0.1066, 0.1369], ["H", "2i", 0.3644, 0.1761, 0.9501], ["H", "2i", 0.3832, 0.8142, 0.6184], ["H", "2i", 0.4144, 0.765, 0.9063], ["P", "2i", 0.3701, 0.5318, 0.2588], ["O", "2i", 0.057, 0.7899, 0.5486], ["O", "2i", 0.0649, 0.7543, 0.7989], ["O", "2i", 0.2717, 0.7386, 0.2324], ["O", "2i", 0.3366, 0.4194, 0.0975], ["O", "2i", 0.408, 0.426, 0.6678], ["N", "2i", 0.2234, 0.3884, 0.3681]], "relaxed_in": "r²SCAN+rVV10", "starting_structure": "a measured one from the Crystallography Open Database"}, "ground_state": {"method": "r²SCAN+rVV10", "program": "our DFT code", "energy_above_hull_meV_per_atom": 218, "magnetic_order": "none"}, "notes_on_the_results": {"notes": ["What a shell has below the lowest energy that is counted, as in the 2s bands of N, O and F, is left out, so its count can be short. That limit may run through a band here, so the marks and centres of H 1s and P 3p may depend on it.", "The remaining notes are on the crystal's structure and ground state.", "Its volume ends 10% smaller and its cell's b ends 7% shorter than in the measured structure from which it began. The calculation leaves out thermal and zero-point expansion."]}, "run_times": {"this_property": ["Our DFT code, r²SCAN+rVV10 single point with density of states (42 atoms, 48 k-points, 567-point k-mesh for the density of states): 2.1 min on 16 vCPUs (Intel Xeon)."]}}